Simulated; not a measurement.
{"formula": "BaRh2As2", "space_group": "C2/c", "property": "plasma frequency and Fermi velocity", "method": {"name": "r²SCAN", "program": "The DFT code and BoltzTraP2 26.3.1", "known_error": "In our tests on 28 metals, its plasma frequencies missed the measured ones by 13% in the median and were mostly too high, most of all in the magnets Fe and FeSn, at 1.7 and 2.6 times the measured."}, "notes": ["BoltzTraP2 interpolated the bands from 694 irreducible k-points. The sums over the Fermi surface are at 300 K, without spin–orbit coupling. The plasma frequency is Drude's, unscreened. All electrons are taken to have one mean free path λ, which isn't calculated. Correlations that make electrons heavier are left out."], "caution": "The crystal's structure or ground state is in some doubt; see the notes after the results.", "structure": {"cell": {"a": 11.104, "b": 6.982, "c": 7.773, "beta": 132.79}, "sites": [["Ba", "4e", 0, 0.1142, 0.25], ["Rh", "8f", 0.1119, 0.394, 0.7126], ["As", "8f", 0.1835, 0.3548, 0.0892]], "relaxed_in": "r²SCAN", "starting_structure": "a calculated one from the Alexandria database"}, "values": {"plasma_frequency_eV": 2.42, "rms_fermi_velocity_1e5_m_per_s": 3.4, "resistivity_times_mean_free_path_1e-16_ohm_m2": 30.4, "lowest_plasma_frequency_eV": 2.13, "highest_plasma_frequency_eV": 2.69, "resistivity_times_mean_free_path_along_best_axis_1e-16_ohm_m2": 25.5, "resistivity_times_mean_free_path_along_worst_axis_1e-16_ohm_m2": 38.9}, "ground_state": {"method": "r²SCAN", "program": "dft", "energy_above_hull_meV_per_atom": 42, "magnetic_order": "none"}, "notes_on_the_results": {"notes": ["The plasma frequency is 2.69 eV along b, 2.42 at 19° from a and 2.13 at 19° from the normal to the ab plane, with a root mean square of 2.42. On their own k-mesh, these sums have 0.43 states per eV and atom at the Fermi level.", "The resistivity times λ is 25.5 × 10⁻¹⁶ Ω m² along b, 29.5 at 14° from a and 38.9 at 14° from the normal to the ab plane, with a harmonic mean of 30.4.", "The remaining notes are on the crystal's structure and ground state.", "The crystal lies 42 meV per atom above another structure of this formula, one from the Materials Project in space group I4/mmm."]}, "run_times": {"this_property": ["r²SCAN single point with band energies, 5 runs (10 atoms, 6×6×6 k-mesh): from 14 s to 39 s (both of those: bands at 320 k-points) on 16 vCPUs, summing to 2.0 min.", "BoltzTraP2, band interpolation and Boltzmann transport, 3 runs (10 atoms, 5 bands): from 3 s (100 irreducible k-points) to 4 s (694 irreducible k-points) on 4 vCPUs (AMD EPYC), summing to 10 s.", "Together these used 33 vCPU-minutes."]}}